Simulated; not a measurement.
{"formula": "C13H8Br3NO", "space_group": "P-1", "property": "spin–orbit splittings at the band edges", "method": {"name": "r²SCAN with spin–orbit coupling", "program": "dft", "known_error": "In our tests on 11 semiconductors with no atom heavier than tellurium, r²SCAN's split-off energies were typically 5% under the measured ones (in Carrier and Wei, arXiv:cond-mat/0403409), while its gaps are usually too narrow, and its spin splittings have had only one test against measurement (Sakano et al., arXiv:1205.3005)."}, "notes": ["The bands, and so the gap, were made self-consistent with spin–orbit coupling, with no atom moved.", "The crystal has an inversion, which with time reversal keeps every level twofold, so no band's spins are split.", "Coordinates of k are in the reciprocal axes of the conventional cell.", "The remaining notes are on the crystal's structure and ground state.", "In a crystal of molecules, the gap in r²SCAN+rVV10 was typically 35 to 45% narrower than by G₀W₀ in our tests."], "structure": {"cell": {"a": 7.776, "b": 8.468, "c": 10.903, "alpha": 87.07, "beta": 74.31, "gamma": 66.08}, "sites": [["C", "2i", 0.0179, 0.1054, 0.1578], ["C", "2i", 0.035, 0.6614, 0.6512], ["C", "2i", 0.0727, 0.1618, 0.356], ["C", "2i", 0.087, 0.7179, 0.8474], ["C", "2i", 0.0974, 0.0457, 0.259], ["C", "2i", 0.1142, 0.5999, 0.7527], ["C", "2i", 0.267, 0.9564, 0.4715], ["C", "2i", 0.3146, 0.0424, 0.6697], ["C", "2i", 0.3491, 0.912, 0.5784], ["C", "2i", 0.4056, 0.9931, 0.7685], ["C", "2i", 0.4534, 0.304, 0.3078], ["C", "2i", 0.4671, 0.739, 0.5903], ["C", "2i", 0.4814, 0.1785, 0.218], ["H", "2i", 0.0392, 0.0136, 0.0838], ["H", "2i", 0.0544, 0.5713, 0.5763], ["H", "2i", 0.1789, 0.9077, 0.2607], ["H", "2i", 0.1934, 0.4624, 0.7579], ["H", "2i", 0.1549, 0.2089, 0.5815], ["H", "2i", 0.3103, 0.8503, 0.4011], ["H", "2i", 0.4142, 0.2132, 0.1401], ["H", "2i", 0.4931, 0.6412, 0.519], ["O", "2i", 0.2023, 0.2069, 0.6608], ["N", "2i", 0.1504, 0.1136, 0.4606], ["Br", "2i", 0.1932, 0.6379, 0.9878], ["Br", "2i", 0.3004, 0.5396, 0.289], ["Br", "2i", 0.3756, 0.1701, 0.8816]], "relaxed_in": "r²SCAN+rVV10", "starting_structure": "a measured one from the Crystallography Open Database"}, "values": {"r²SCAN_gap_without_the_coupling_eV": 2.21, "r²SCAN_gap_with_the_coupling_eV": 2.21, "valence_top_at": "near k = (0.21, −0.33, 0.38)", "conduction_bottom_at": "Γ", "valence_spin_splitting_meV": 0, "valence_spin_splitting_coefficient_α_eV_Å": 0, "conduction_spin_splitting_meV": 0, "conduction_spin_splitting_coefficient_α_eV_Å": 0}, "ground_state": {"method": "r²SCAN+rVV10", "program": "dft", "energy_above_hull_meV_per_atom": 293, "magnetic_order": "none"}, "notes_on_the_results": {"notes": ["Without the coupling, neither edge is a threefold level that lies clear of the other bands, so no split-off energy is given.", "The remaining notes are on the crystal's structure and ground state.", "Its volume ends 5% smaller than in the measured structure from which it began. The calculation leaves out thermal and zero-point expansion."]}, "run_times": {"this_property": ["r²SCAN single point, 2 runs (52 atoms): 9 s (18 k-points) and 37 s (75 k-points) on 16 vCPUs (Intel Xeon).", "r²SCAN single point with band energies, 2 runs (52 atoms, 18 k-points): 25 s (bands at 95 k-points) and 29 s (bands at 44 k-points) on 16 vCPUs (Intel Xeon).", "r²SCAN+SOC single point with band energies (52 atoms, 18 k-points, with a search for the band edges over many further k-points): 26 s on 16 vCPUs (AMD EPYC).", "Together these used 34 vCPU-minutes."]}}